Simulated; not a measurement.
{"formula": "Gd3MoO7", "space_group": "P2_12_12_1", "property": "a calculation that gave no result", "of": {"calculation": "a slab", "settings": {"faces": 3, "most_electrons": 3000, "hybrid_electrons": 1650, "states": true, "thickness": 12, "hybrid": true}, "face": "(1 0 1)", "cut": "1 of 2"}, "method": {"name": "a slab, for the crystal as relaxed in r²SCAN+U (U = 2.7 eV on Mo)", "program": "dft"}, "notes": ["Those differ slightly, which adds to the error of any difference between the runs, and can by itself fail a check.", "The remaining notes are on the crystal's structure and ground state.", "The gap in r²SCAN+U may be too narrow, but a U on Mo or W can also open a gap in a crystal that is really a metal.", "r²SCAN+U can choose the wrong magnetic order, or give one to a crystal that really has none."], "structure": {"cell": {"a": 7.489, "b": 7.473, "c": 10.569}, "sites": [["Gd", "4a", 0.038, 0.0134, 0.2443], ["Gd", "4a", 0.1987, 0.2535, 0.5173], ["Gd", "4a", 0.217, 0.2444, 0.9673], ["Mo", "4a", 0.004, 0.5, 0.7495], ["O", "4a", 0.0006, 0.7674, 0.3826], ["O", "4a", 0.038, 0.7483, 0.116], ["O", "4a", 0.0892, 0.2539, 0.7432], ["O", "4a", 0.1244, 0.5535, 0.6023], ["O", "4a", 0.1799, 0.9626, 0.6246], ["O", "4a", 0.1977, 0.5323, 0.8724], ["O", "4a", 0.2169, 0.961, 0.8725]], "relaxed_in": "r²SCAN+U (U = 2.7 eV on Mo)", "starting_structure": "a calculated one from the Materials Project"}, "ground_state": {"method": "r²SCAN+U", "program": "dft", "energy_above_hull_meV_per_atom": 0, "magnetic_order": "antiferromagnetic"}, "notes_on_the_results": {"notes": ["The slab of (1 0 1) gave no values. A run needed more time or memory than it was given."]}, "run_times": {"this_calculation": ["The learned potential PET-OMat, first guess at the structure, which DFT may not use (44 atoms): 11 s on 4 vCPUs (AMD EPYC).", "The learned potential PET-OMat, screening and relaxations of candidate slabs, 4 runs: from 1.8 min (at most 96 atoms, 1 face) to 8.1 min (at most 200 atoms, 6 faces) on 16 vCPUs (AMD EPYC), summing to 17 min.", "r²SCAN+U single point, 11 runs (spin-polarised): from 58 s (44 atoms, 24 k-points) to 11 min (132 atoms, 12 k-points, cell with vacuum) on 16 vCPUs (AMD EPYC), summing to 51 min.", "r²SCAN+U relaxation in a fixed cell, 8 runs (spin-polarised): from 2.2 min (44 atoms, 24 k-points, 7 steps) to 15 min (132 atoms, 6 k-points, cell with vacuum, 8 steps) on 16 vCPUs (AMD EPYC), summing to 58 min.", "r²SCAN+U single point with band energies, 3 runs (spin-polarised): from 41 s (44 atoms, 18 k-points, bands at 1 k-point) to 18 min (132 atoms, 12 k-points, bands at 17 k-points, cell with vacuum) on 16 vCPUs (AMD EPYC), summing to 30 min.", "HSE06 single point with band energies (44 atoms, 18 k-points, bands at 3 k-points, spin-polarised): 4.0 min on 32 vCPUs (AMD EPYC).", "PBEsol+U single point, 2 runs (44 atoms, 4 k-points, spin-polarised): 20 to 56 s each on 4 vCPUs (Intel Xeon).", "PBEsol+U search for the lowest filling of the orbitals (44 atoms, 4 k-points, spin-polarised, light settings): 2.2 min on 16 vCPUs (AMD EPYC).", "HSE06 single point with band energies (44 atoms, 18 k-points, bands at 3 k-points, spin-polarised): 23 min on 32 vCPUs (AMD EPYC).", "HSE06 single point (88 atoms, 6 k-points, spin-polarised, cell with vacuum): 2.7 h on 32 vCPUs (AMD EPYC).", "r²SCAN+U single point, unfinished, 2 runs (132 atoms, 6 k-points, spin-polarised, cell with vacuum): 5.0 h each on 32 vCPUs (AMD EPYC).", "Together these used 464 vCPU-hours."]}}